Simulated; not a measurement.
{"property": "capture of carriers at a defect's level", "host": "α-Al₂O₃", "formula": "Al2O3", "space_group": "R-3c", "defect": "Ge on a site of Al next to N on a site of O", "symbol": "Ge_Al–N_O", "level": "(+3/+2)", "series": ["Capture at the levels of Ge_Al–N_O in α-Al₂O₃", "Capture at the (+3/+2) level of Ge_Al in α-Al₂O₃, alone and with a neighbouring defect", "Capture at the (+3/+2) level of N_O in α-Al₂O₃, alone and with a neighbouring defect"], "method": "Every value is calculated by DFT, and not measured, in our plane-wave PAW DFT code. Each is under its method's name: the screened hybrid HSE06; DD-r²SCAN, which is r²SCAN with a share of 1/ε∞ = 0.322 of unscreened exact exchange; the middle-range hybrid HISS; or plain r²SCAN, whose gap is too narrow. The cell has 190 sites, on r²SCAN's lattice, with one mean-value k-point and smooth cutoffs centred on 510 eV (HSE06 and HISS) and 540 eV (DD-r²SCAN and r²SCAN). Each charge's start came from a search of many sites, shapes and spins in r²SCAN and HSE06, on an earlier build. HSE06 relaxed those starts. To find two states that a downhill path joins, one charge's structure is then given the other charge and relaxed. Each method relaxed both states at those spins, and followed each along the line through the minima, with closed shells kept unpolarised. Lower electronic states were searched for at both minima's structures, and not at the other points. The points take a looser SCF tolerance than the default, which moved a test's energy by under 0.2 meV. Where the carrier leaves its orbital on the defect, the difference of the two curves is extended as a straight line. Levels have Kumagai and Oba's correction (Phys. Rev. B 89, 195205), and count from that method's own band edges. The ions beyond the cell are added, as a second vibration that a point charge displaces, to the relaxation energies, Huang–Rhys factors, light, barriers and cross-sections. Cross-sections follow Alkauskas, Yan and Van de Walle (Phys. Rev. B 90, 075202), on each method's anharmonic curves. All take HSE06's electron–phonon coupling with the bands within 26 meV of the edge, uncorrected for the cell's charge, and a point charge's Sommerfeld factor at HSE06's harmonic mean mass. That analysis is by our own code. There is no spin–orbit coupling, dispersion term, vibrational entropy or narrowing of the gap by vibrations.", "lab_check": {"result": "This kind missed most of the marks that were set before it was compared with measurements. Only its levels passed. The figures are HSE06's, mostly for Si, Ge and GaN, and no gate oxide or silicon nitride was checked.", "levels": "Passed in HSE06 and DD-r²SCAN, and missed in the other two. 55 of 57 were found, and missed by 0.13 eV on average (10% of the gap), and by up to 0.67. DD-r²SCAN's missed by 0.13, HISS's by 0.18 and r²SCAN's by 0.28. Differences within a host missed by 0.14 eV, which is 90% of their mean size, though those over 0.2 eV had the right sign in 93% of pairs. The only three in oxides (Ga₂O₃ and ZnO) were all about 0.4 eV too shallow (34 to 71% of their depth). HSE06's gaps of GaN and AlN are 8% too narrow, and the other hybrids' 5 to 16% too wide. Oxides' gaps may be further off.", "relaxation_energies": "Missed. 20 were too large by 0.17 eV on average (53% of the measured mean), as an offset and not a factor, and the other hybrids' were larger still. In GaN about 0.07 eV of that comes from how the measured ones are defined. Changes within a host were good to 28%, and those over 0.1 eV had the right sign in 96% of pairs. Ten phonon energies were 37% too low, largely as they leave out the ions beyond the cell.", "light": "Missed. All 16 energies were too low, by 0.45 eV on average (17%; DD-r²SCAN's missed by 12% and HISS's by 11%) and by up to 1.3 in ZnO, though changes over 0.2 eV within a host all had the right sign. Ten widths in GaN were within 11% on average, but their order was unreliable.", "cross_sections": "Missed badly. 30 of 44 got a value. The 16 that release under three times their relaxation energy were off by a median factor of 10, and by up to 10⁵. The other 14 were off by a median factor of about 6,000, and by up to 10¹⁰ or more, nearly all too low, as were all 7 at attractive centres.", "barriers": "Missed. The cross-sections' own had a value for only 11, which missed by 0.02 eV on average, or as much as their size. Of the 16 classical barriers on the curves, 8 were under 0.1 eV, and the rest were 0.12 to 2.3 eV. So a high barrier or a small cross-section here doesn't show that the real capture is slow."}, "known_error": "A random sample, of 69 levels of 25 defects, was repeated in HSE06 in a cell about twice as large, at one k-point. In gaps over 2 eV the levels moved by 0.3% of the gap on average, the relaxation energies by 1.5% of their mean and the barriers by 5% of theirs. In narrower gaps those were 1.3%, 7% and 27%, the last mostly in a few cases. Cross-sections typically moved under twofold, but at worst by over 10⁵ (in Ge). By the later, fuller set of those repeats, about one in nine distances between the minima, and one in seven Huang–Rhys factors, moved by 10% or more. Searching 26 crossings in all coordinates changed their barriers by about 20% of their mean, and lowered 5 by over 0.1 eV. In a small cell, VASP's HSE06 repeated 172 sums of the two relaxation energies to 0.3% of their mean in the wider gaps, and to 0.5% in the narrower. In one more it ended in another electronic state, and was 55% higher. A barrier that rests on an extended curve is rough. Searching 61 defects again, with three times the random moves, found a lower state at 7 of their 183 stable charges (4%).", "definitions": "Q is the mass-weighted distance along the straight line from the higher charge's minimum (x = 0) to the lower's (x = 1). A charge's relaxation energy is its energy at the other's structure above its own minimum. Its phonon energy is from the cell's curvature along Q about that minimum, and its Huang–Rhys factor counts the phonons in its relaxation. A barrier on the curves is the least classical energy at which the two states meet, with the carrier at its band's edge. Tunnelling or a crossing off the line can make a real activation energy far lower, and a repulsive centre's field adds to it. Marcus's is (released − λ)²/4λ, for the mean relaxation energy λ, where the two are within twofold. A capture is inverted if it releases more than the final charge's relaxation energy. Light's energies are vertical ones, between the level and that band's edge. They're given where they lie in the gap and both charges keep the carrier on the defect, and don't show that it glows. A width is at half height, for a Gaussian. It takes one vibration along the line for all those in the cell, and so is narrower than they would give wherever soft and stiff ones both take part. A cross-section is for direct capture by many phonons alone, into one final structure, and is the coefficient over √(3kT/m), with the density-of-states mass. It leaves out capture through excited or hydrogen-like states, other vibrations, Auger capture and light, so a real one can be far larger. The carrier is taken to be in its band, though many oxides trap holes by themselves. A host's atom between the sites, with an empty site beside it, has sometimes just swung aside by about 1 Å, with its bonds whole. A small v is a vacancy.", "notes_with_values_in_HSE06_unless_they_name_another_method": ["Some of these results are doubtful; see the notes after them."], "band_gap_eV": {"HSE06": 8.11, "DD-r²SCAN": 10.15, "HISS": 9.45, "r²SCAN": 7.15}, "level_above_valence_band_eV": {"HSE06": 0.51, "DD-r²SCAN": 1.6, "HISS": 1.12, "r²SCAN": -0.25}, "distance_between_the_minima_u½Å": {"HSE06": 1.69, "DD-r²SCAN": 1.74, "HISS": 1.72, "r²SCAN": 1.66}, "longest_move_of_an_atom_Å": {"HSE06": 0.24, "DD-r²SCAN": 0.24, "HISS": 0.23, "r²SCAN": 0.26}, "part_of_each_relaxation_energy_from_ions_beyond_the_cell_eV": 0.39, "states": [{"charge": 3, "net_spin_μB": 1, "structure_in_HSE06": "One Ge lies on a 6-fold site of Al, with 5 O at 1.84 to 1.97 Å and 1 N at 1.95 Å. One N lies 0.64 Å from a 4-fold site of O, with 1 O at 1.40 Å, 1 Ge at 1.95 Å and 2 Al at 2.10 to 2.11 Å. Those two atoms are 1.95 Å apart. Of the host's other atoms, these have drawn apart: Al–O from 1.97 to 2.93 Å.", "relaxation_is_a_rough_one_from_an_extended_curve_in": "HSE06 and r²SCAN", "relaxation_energy_eV": {"HSE06": 1.55, "DD-r²SCAN": 1.77, "HISS": 1.77, "r²SCAN": 1.31}, "phonon_energy_meV": {"HSE06": 62, "DD-r²SCAN": 65, "HISS": 65, "r²SCAN": 58}, "Huang_Rhys_factor": {"HSE06": 22.0, "DD-r²SCAN": 25.0, "HISS": 25.0, "r²SCAN": 20.0}}, {"charge": 2, "net_spin_μB": 0, "structure_in_HSE06": "One Ge lies on a 6-fold site of Al, with 5 O at 1.85 to 1.99 Å and 1 N at 1.89 Å. One N lies 0.41 Å from a 4-fold site of O, with 1 O at 1.56 Å, 1 Ge at 1.89 Å and 2 Al at 1.99 Å. Those two atoms are 1.89 Å apart. Of the host's other atoms, these have drawn apart: Al–O from 1.97 to 2.93 Å.", "relaxation_energy_eV": {"HSE06": 1.71, "DD-r²SCAN": 1.84, "HISS": 1.84, "r²SCAN": 1.61}, "phonon_energy_meV": {"HSE06": 62, "DD-r²SCAN": 63, "HISS": 63, "r²SCAN": 59}, "Huang_Rhys_factor": {"HSE06": 25.0, "DD-r²SCAN": 27.0, "HISS": 26.0, "r²SCAN": 24.0}}], "electron_capture": {"reaction": "Ge_Al–N_O(+3) + e⁻ → Ge_Al–N_O(+2)", "centre": "attractive", "energy_released_eV": {"HSE06": 7.61, "DD-r²SCAN": 8.55, "HISS": 8.33, "r²SCAN": 7.4}, "barrier_on_the_curves_eV": {"HSE06": "over 2.5", "DD-r²SCAN": "over 2.5", "HISS": "over 2.5", "r²SCAN": "over 2.5"}, "Marcus's_barrier_eV": {"HSE06": "over 2.5", "DD-r²SCAN": "over 2.5", "HISS": "over 2.5", "r²SCAN": "over 2.5"}, "emitted_light_eV": {"HSE06": 5.89, "DD-r²SCAN": 6.71, "HISS": 6.49, "r²SCAN": 5.79}, "its_width_at_0_K_eV": {"HSE06": 0.84, "DD-r²SCAN": 0.86, "HISS": 0.86, "r²SCAN": 0.83}, "doubts_on_the_cross_section": "In HSE06 the capture releases over three times its relaxation energy, where one vibration gives far too little, and other routes usually take over. An attractive centre often captures much faster through its hydrogen-like states.", "direct_multiphonon_cross_section_at_300_K_cm²": {"HSE06": "under 1e-24", "DD-r²SCAN": "under 1e-24", "HISS": "under 1e-24", "r²SCAN": "under 1e-24"}, "in_HSE06": {"coupling_eV_per_u½Å": 0.017, "coupling_taken_at": "Ge_Al–N_O(+3)", "Sommerfeld_factor_at_300_K": 30.0}}, "hole_capture": {"reaction": "Ge_Al–N_O(+2) + h⁺ → Ge_Al–N_O(+3)", "centre": "repulsive", "energy_released_eV": {"HSE06": 0.51, "DD-r²SCAN": 1.6, "HISS": 1.12, "r²SCAN": -0.25}, "barrier_on_the_curves_eV": {"DD-r²SCAN": 0.0, "HISS": 0.07}, "Marcus's_barrier_eV": {"HSE06": 0.19, "DD-r²SCAN": 0.01, "HISS": 0.07, "r²SCAN": 0.5}, "absorbed_light_that_frees_the_carrier_eV": {"HSE06": 2.22, "DD-r²SCAN": 3.44, "HISS": 2.95, "r²SCAN": 1.36}, "doubts_on_the_cross_section": "A point charge overstates the repulsion of so heavy or weakly screened a carrier.", "direct_multiphonon_cross_section_at_300_K_cm²": {"HSE06": 8.5e-23, "DD-r²SCAN": 3.3e-20, "HISS": 5.3e-21, "r²SCAN": "under 1e-24"}, "its_range_among_the_hybrids_in_decades": 2.6, "in_HSE06": {"coupling_eV_per_u½Å": 0.032, "coupling_taken_at": "Ge_Al–N_O(+3)", "Sommerfeld_factor_at_300_K": 5.9e-06, "coefficient_at_300_K_cm³_per_s": 6.8e-16, "cross_section_cm²": {"150 K": "under 1e-24", "450 K": 1.4e-21}, "its_activation_energy_near_300_K_eV": 0.18}}, "agreement_between_methods": {"the_level_lies": {"in the gap's lower half": "HSE06, DD-r²SCAN and HISS", "outside the gap": "r²SCAN"}, "the_lower_barrier_on_the_curves_is": {"the hole's": "HSE06, DD-r²SCAN, HISS and r²SCAN"}, "the_electron's_capture_is": {"inverted": "HSE06, DD-r²SCAN, HISS and r²SCAN"}, "the_hole's_capture_is": {"not inverted": "HSE06, DD-r²SCAN, HISS and r²SCAN"}, "range_of_λ_among_the_hybrids_as_percent_of_its_mean": 10}, "atoms_in_HSE06": {"orbital_that_takes_the_carrier": "By Löwdin's projections at x = 0.5 and one k-point, which can make like atoms differ, it has 60% on N1 (mostly p), 9% on O7 (mostly p), 6% on O1 (mostly p) and 6% on O8 (mostly p), and 1% on the half of the atoms that is furthest from the defect.", "bonds_and_near_distances_that_change_most_Å_from_+3_to_+2": ["Al3–N1 2.652 → 2.332", "N1–O1 1.405 → 1.560", "Al2–N1 2.107 → 1.992", "Al1–N1 2.099 → 1.994", "Al4–O8 1.911 → 1.842", "Al2–O9 1.842 → 1.903"], "columns": "atom | place at x = 0, in Å from the defect's middle | move to x = 1, in Å | moments at x = 0 and 1, in μB | Bader charges likewise", "nearest_atoms": ["Ge1 | 0.28 0.63 0.69 | -0.04 -0.06 -0.04 | 0.02 0.00 | 2.54 2.53", "N1 | -0.28 -0.63 -0.69 | -0.06 -0.16 0.17 | 0.61 0.00 | -0.67 -1.21", "O1 | 0.61 -0.72 -1.77 | 0.00 -0.01 0.01 | 0.10 0.00 | -1.03 -1.15", "O2 | 1.92 0.65 -0.14 | -0.01 0.00 0.00 | 0.00 0.00 | -1.58 -1.58", "O3 | -0.69 1.94 -0.18 | -0.01 0.00 -0.01 | 0.02 0.00 | -1.57 -1.58", "O4 | 0.97 1.78 1.98 | -0.02 -0.01 -0.02 | 0.00 0.00 | -1.59 -1.60", "O5 | -1.22 0.51 1.89 | -0.01 0.00 0.01 | 0.00 0.00 | -1.60 -1.60", "O6 | 0.92 -0.76 1.92 | 0.02 0.01 0.03 | 0.01 0.00 | -1.61 -1.62", "Al1 | 0.08 -2.51 -1.56 | 0.01 0.04 0.04 | 0.02 0.00 | 2.58 2.58", "Al2 | -2.31 -0.86 -1.17 | 0.09 0.03 0.03 | 0.02 0.00 | 2.58 2.58", "O7 | -1.53 0.44 -2.41 | -0.02 0.01 -0.03 | 0.08 0.00 | -1.67 -1.72", "O8 | 1.60 -2.26 -0.17 | 0.08 -0.05 0.00 | 0.04 0.00 | -1.69 -1.72", "Al3 | 0.28 -2.37 1.24 | 0.01 0.06 -0.10 | 0.01 0.00 | 2.58 2.58", "O9 | -3.67 -0.89 -2.42 | 0.01 0.01 0.01 | 0.00 0.00 | -1.73 -1.72", "Al4 | 2.61 -3.66 0.65 | 0.01 0.00 0.00 | 0.00 0.00 | 2.59 2.59"]}, "curves_in_HSE06": {"columns": "x | Q in u½Å | the cell's energy in eV above its own minimum, of Ge_Al–N_O(+3) | of Ge_Al–N_O(+2). Brackets mark a point that the curve leaves out, as one charge's electrons are changing their state there or before it, and a dash one that wasn't obtained.", "points": ["-1.35 | -2.28 | 2.598 | 7.321", "-1.00 | -1.68 | 1.403 | 5.313", "-0.66 | -1.12 | 0.607 | 3.674", "-0.33 | -0.56 | 0.150 | 2.354", "0.00 | 0.00 | 0.000 | 1.317", "0.25 | 0.42 | 0.080 | 0.737", "0.50 | 0.84 | 0.310 | 0.325", "0.75 | 1.26 | 0.665 | 0.081", "1.00 | 1.69 | (1.087) | 0.000", "1.33 | 2.24 | (1.376) | 0.138", "1.69 | 2.84 | – | 0.597", "2.05 | 3.46 | – | 1.398", "2.44 | 4.11 | – | 2.599"]}, "host_crystal": {"primitive_cell_Å": ["-4.7596 0.0000 0.0000", "2.3798 -4.1219 0.0000", "-2.3798 1.3740 4.3321"], "supercell_matrix": [[-2, -3, -1], [0, 2, -1], [3, 0, -1]], "nearest_image_Å": 12.7, "means_over_directions_in_r²SCAN": {"optical_permittivity": 3.1, "static_permittivity": 10.1, "mean_longitudinal_optical_phonon_meV": 108}, "masses_of_one_band_and_valley_in_HSE06": {"electron": {"density_of_states": 0.38, "harmonic_mean": 0.38}, "hole": {"density_of_states": 2.1, "harmonic_mean": 0.9}}}, "notes_on_the_results": {"notes_with_values_in_HSE06_unless_they_name_another_method": ["Ge_Al–N_O(+3) is never the lowest charge (a negative U), by at least 0.03 eV: +4 and +2 are equal at 0.54 eV from the valence band's edge.", "In r²SCAN the search's lowest Ge_Al–N_O(+2) had a net spin of 2 μB, but that method's values here are at HSE06's spin.", "In the search for starts this pair at +3 and +2 lay above its separated parts at every Fermi level, so there it isn't bound, and would last only while they can't move.", "In r²SCAN the level lies outside the gap, so one of the two charges would give up its carrier to a band."]}, "run_times": ["HSE06 relaxation and search for lower electronic states in our DFT code, 3 runs (190 atoms): 19 to 26 s each on one H100.", "HSE06 in our DFT code: both charges' relaxations, the points of both curves, and the searches for lower electronic states (190 atoms): 139 s on one H100.", "HSE06 relaxation of the perfect supercell, and band edges in the primitive cell, in our DFT code (190 atoms): 22 s on one H200.", "HSE06 electron–phonon couplings with the band edges in our DFT code (190 atoms): 119 s on one H100.", "DD-r²SCAN in our DFT code: both charges' relaxations, the points of both curves, and the searches for lower electronic states (190 atoms): 195 s on one H100.", "DD-r²SCAN relaxation of the perfect supercell, and band edges in the primitive cell, in our DFT code (190 atoms): 14 s on one H200.", "HISS in our DFT code: both charges' relaxations, the points of both curves, and the searches for lower electronic states (190 atoms): 195 s on one H100.", "HISS relaxation of the perfect supercell, and band edges in the primitive cell, in our DFT code (190 atoms): 28 s on one H200.", "r²SCAN in our DFT code: both charges' relaxations, the points of both curves, and the searches for lower electronic states (190 atoms): 623 s on 32 vCPUs (AMD EPYC 9755).", "r²SCAN relaxation of the perfect supercell, and band edges in the primitive cell, in our DFT code (190 atoms): 12 s on 32 vCPUs (AMD EPYC)."]}